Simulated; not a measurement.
{"formula": "BaIn2Se4", "space_group": "I422", "property": "band gap under pressure", "method": {"name": "r²SCAN+rVV10, from cells of slightly less and more volume with the shape and atoms relaxed, at 0 K", "program": "dft", "known_error": "In our tests of r²SCAN on nine mostly stiff crystals without moments, the gap's dE/d ln V was on average 1.0 eV from the measured one and its dE/dP 7 meV per GPa, though a soft crystal's error per GPa can be many times that."}, "notes": ["The remaining notes are on the crystal's structure and ground state.", "The gap in r²SCAN+rVV10 is typically 20 to 30% too narrow, by our tests."], "caution": "Some of these results are doubtful; see the notes after them.", "structure": {"cell": {"a": 8.036, "c": 6.711}, "sites": [["Ba", "2a", 0, 0, 0], ["In", "4c", 0, 0.5, 0], ["Se", "8j", 0.1755, 0.6755, 0.25]], "relaxed_in": "r²SCAN+rVV10", "starting_structure": "a calculated one from the Alexandria database"}, "values": {"gap_slope_with_pressure_meV_per_GPa": -41.9, "gap_slope_with_log_volume_eV": 1.25, "least_direct_gap_slope_with_log_volume_eV": -0.89, "hydrostatic_bulk_modulus_GPa": 29.8}, "ground_state": {"method": "r²SCAN+rVV10", "program": "dft", "energy_above_hull_meV_per_atom": 28, "band_gap_eV": 2.37, "magnetic_order": "none"}, "notes_on_the_results": {"notes": ["With 2% less and more volume (steps of 0.02 in ln V), and the shape and atoms relaxed, the pressure changes by +0.63 and −0.57 GPa, which is a bulk modulus of 29.8 GPa. Each 1% of volume changes a by 0.41% and c by 0.19%.", "The r²SCAN+rVV10 gap changes by −26 meV when squeezed and by +24 meV when stretched, so dE/d ln V is 1.25 eV and dE/dP is −41.9 meV per GPa.", "The least direct gap changes by +17 meV when squeezed and by −19 meV when stretched, so its dE/d ln V is −0.89 eV and its dE/dP is 30.0 meV per GPa.", "A slope of under 1 eV in the volume is within the method's error, so even its sign is unsure.", "The remaining notes are on the crystal's structure and ground state.", "The crystal lies 28 meV per atom above another structure of this formula, one from the Materials Project in space group Fddd."]}, "run_times": {"this_property": ["r²SCAN+rVV10 relaxation in a fixed cell, 5 runs (7 atoms, 192 k-points): from 4 s (1 step) to 9 s (3 steps) on 16 vCPUs (AMD EPYC), summing to 30 s.", "r²SCAN+rVV10 single point with band energies, 3 runs (7 atoms, 45 k-points, bands at 41 k-points): 18 s each on 4 vCPUs (Intel Xeon), summing to 54 s.", "Together these used 12 vCPU-minutes."]}}